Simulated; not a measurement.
{"formula": "TlNiO3", "space_group": "P2_1/c", "property": "magnetic ground state among collinear orders", "method": {"name": "r²SCAN+U (U = 2.4 eV on Ni)", "program": "dft", "known_error": "On oxides and halides with a U in our tests, it told rightly whether a magnet has a net moment or is an antiferromagnet in 158 of 184, missed measured ordered moments by 0.3 μB on average, and gave an order to 10 of 11 that really have none. Its competing phases and elements may have used any of our builds. Put on one zero, their energies agreed within 0.13 meV per atom in nine of ten, but about one magnetic run in fifty ended in another state."}, "notes": ["The moments are spins alone, and a site's is that within a sphere whose radius is about 0.4 of its atom's shortest bond.", "A label such as Ni1 counts that element's sites, in the structure's order.", "The values with spin–orbit coupling rest on a further run, with no atom moved and the spins started along c. All the others leave it out.", "In our tests on oxides of divalent Mn or Ni, the gap in r²SCAN with a U was mostly too narrow, by up to 1.8 eV."], "caution": "Some of these results are doubtful; see the notes after them.", "structure": {"cell": {"a": 5.262, "b": 5.383, "c": 9.226, "beta": 124.81}, "sites": [["Tl", "4e", 0.2328, 0.0498, 0.7485], ["Ni", "2a", 0, 0, 0], ["Ni", "2d", 0.5, 0, 0.5], ["O", "4e", 0.1572, 0.1969, 0.4464], ["O", "4e", 0.2487, 0.7128, 0.4403], ["O", "4e", 0.3647, 0.0454, 0.2603]], "relaxed_in": "r²SCAN+U (U = 2.4 eV on Ni)", "starting_structure": "a measured one from the Crystallography Open Database"}, "values": {"magnetic_order": "ferromagnetic", "kind_of_order_is_decided_in_this_method": true, "net_moment_μB_per_formula_unit": 1.0, "magnetisation_T": 0.22, "site_moments_μB": {"Ni1": 1.55, "Ni2": 0.61, "O1": -0.04, "O2": -0.04, "O3": -0.04}, "with_spin_orbit": {"sizes_of_spin_moments_μB": {"Ni": {"from": 0.6, "to": 1.55}}, "net_spin_moment_μB_per_formula_unit": 1.0}, "without_it_on_the_same_k_points": {"sizes_of_spin_moments_μB": {"Ni": {"from": 0.6, "to": 1.55}}, "net_spin_moment_μB_per_formula_unit": 1.0}, "list_of_orders": [{"order": "parallel spins", "energy_meV_per_magnetic_atom": 0}, {"order": "spins opposed in none of the Ni1–Ni2 pairs at 3.76 Å, half at 3.79 Å and none of the Ni1–Ni1 pairs at 5.26 Å", "energy_meV_per_magnetic_atom": 11.7}, {"order": "spins opposed in half of the Ni1–Ni2 pairs at 3.76 Å, none at 3.79 Å and all of the Ni1–Ni1 pairs at 5.26 Å", "energy_meV_per_magnetic_atom": 21}]}, "measured": ["The measured magnetic order is antiferromagnetic, at 5 K, by NMR and muon-spin rotation, on a powder (Korosec et al., arXiv:1702.00273, 2017).", "A real order can be non-collinear, or repeat over a longer distance than any of the few arrangements that are calculated."], "ground_state": {"method": "r²SCAN+U", "program": "dft", "energy_above_hull_meV_per_atom": 49}, "notes_on_the_results": {"notes": ["By their coarse meshes of k-points, the list's energies can be several meV off.", "The pairs that O bridges at over 140° are Ni–O–Ni at 3.76 Å (146 to 148°) and 3.79 Å (145°).", "This is the lowest state found from 18 collinear starts. The list's distances and energies, per Ni, are from rougher runs with fewer k-points, on the structure relaxed from parallel spins. With the two compared states relaxed and with the full k-points, the best other state of short period (spins opposed in none of the Ni1–Ni2 pairs at 3.76 Å, all at 3.79 Å and none of Ni1–Ni1 at 5.26 Å) lies 18.0 meV per Ni higher. An order that turns over less often, as with two layers up and two down, or unevenly, as with one spin in four, lies closer to parallel spins, at +10.4 meV per Ni with the full k-points, but isn't counted as the best other state. The gap depends on the magnetic order: on the k-points of the final runs in r²SCAN+U, an order with opposed spins at +18.0 meV per Ni has a gap about 0.6 eV wider than the given order's. The list leaves out further states, from +23 up.", "The electrons with a U may settle in several states, and this is the lowest that a search found in this cell."]}}